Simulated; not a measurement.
{"step": "Rh(CH2CHCH2)* + O* → Rh(CH2CHCH)* + OH*", "face": "Rh(111)", "about": "Part of a network of reactions for the thermal atomic layer deposition of Rh on itself. The slab was cut from the crystal at rev-vdW-DF2's lattice (a = 3.811 Å), and is 6.6 Å thick, with its lowest 50% of atoms held. In rev-vdW-DF2's tests of this slab with Cl, CO and an adatom, a finer k-mesh than the energies' moved an energy of adsorption by up to 0.01 eV (0.6%), a wider cell (where the site was the same) by 0.04 eV (2.1%), and more held layers by 0.06 eV (3.0%), where the percentages are of those energies' mean size. The clean slab has no moment in rev-vdW-DF2, but r²SCAN+rVV10 has a magnetic state that is 3 meV an atom lower, which isn't used.", "method": "Plane-wave PAW DFT in our DFT code. rev-vdW-DF2 made the structures and vibrations, from starts that learned potentials proposed, and r²SCAN+rVV10, optB88-vdW and RPBE are single points on those structures. optB88-vdW is close kin to rev-vdW-DF2, so their agreement shows little, and RPBE has no dispersion, so it binds large fragments too weakly. A star marks what is adsorbed. Each fragment is alone in its cell on a clean face, where a film that grows is crowded and rough. Energies are electronic, with no zero-point energy unless they say so. The slab is Rh64, with its lowest 32 atoms held, in a cell of 1.01 nm² by 25 Å, with a dipole correction. Its k-mesh is 2×2 shifted for structures and 3×3 shifted for energies, which are extrapolated from a Gaussian smearing of 0.2 eV. Each energy had a search for lower electronic states. rev-vdW-DF2's also tested for a magnet, and the other methods have spin only where it found one. Wavenumbers are with the slab held still, so by the reduced mass the stretch of a bond to one of its atoms is too low, by up to about half where that atom is much the lighter. Reactants and products are each at their lowest found, and apart, from runs that aren't among those timed here. Atoms count as bonded within 1.22 times the sum of their covalent radii plus 0.1 Å, and hollows of different stacking aren't told apart.", "search": "The learned potential PET-MAD began 18 scans and 40 guesses with the bonds half made, and refined the lowest, which it also tried at 24 other places. Another learned potential climbed from 32 copies of the lowest tops. DFT tried 4 of the lowest paths, and a lower one may exist. Moves between sites and conformers are taken to be faster than the step. One calculator jumped between all these structures, which is the likely cause of any warning on its trajectory's energy.", "known_errors": ["Against 15 barriers of small molecules on Ru, Rh, Ir and NiAl, derived from measurements (three are those of functionals that match molecular beams, one of them RPBE), the mean absolute error was 0.41 eV (46% of the mean size) in rev-vdW-DF2, 0.50 (55%) in r²SCAN+rVV10, 0.35 (39%) in optB88-vdW and 0.16 (18%) in RPBE. On average rev-vdW-DF2 put the 7 from the gas 0.56 eV (77%) too low, the 5 splittings on the surface 0.29 eV (31%) too low and the 3 recombinations 0.28 eV (22%) too high. In rev-vdW-DF2, 29 differences between them of over 0.2 eV (0.87 on average) were 58% off, and 86% had the right sign. So rev-vdW-DF2 missed our pass mark (0.2 eV and 25%, with differences under 50% off and 85% right in sign). RPBE met it. Trends between faces are barely tested. No measured case had a halogen, a precursor or a large ligand, or was on Mo or a silicide.", "In all 26 whole reactions that were checked against tabulated enthalpies (of metal halides, carbonyls and RuO₄), all four methods put the way from the gaseous precursor to the film too far uphill, by a mean 1.6 to 1.9 eV a molecule (47% to 57% of the mean size). Their spread doesn't show this error, and how it's shared among the steps is unknown.", "A random 162 steps were searched again on PET-MAD alone, about three times as hard and from another seed. In rev-vdW-DF2 its top was over 0.1 eV lower (about 14% of a typical barrier) in 24, and that much higher in 11. Only 10 of the lower ones were converged saddles that lead to the products, and those were at most 0.5 eV lower.", "As a test of the program alone, VASP made r²SCAN+rVV10 single points on the same structures for 1099 steps of smaller fragments without spin. Its barriers differed from our DFT code's by a mean 0.004 eV (0.6% of their mean size), and by at most 0.03."], "outcome": "The top is a saddle that was converged on DFT's forces, with a negative curvature along its mode. DFT relaxations from its two sides gave the structures before and after it. Those could stop at 0.05 eV/Å, so either may be a shelf and no true minimum.", "top_above_the_reactants_eV": {"rev-vdW-DF2": 1.33, "r²SCAN+rVV10": 1.38, "optB88-vdW": 1.4, "RPBE": 1.65, "range": "0.32 eV, 22% of their mean size (0.07 eV without RPBE)"}, "reaction_energy_eV": {"rev-vdW-DF2": 0.08, "r²SCAN+rVV10": -0.08, "optB88-vdW": 0.16, "RPBE": 0.61, "range": "0.69 eV, 297% of their mean size (0.24 eV without RPBE)", "signs": "differ"}, "rates": {"about": "By transition-state theory, at kT/h over the highest in free energy of the top and the two sides, with no tunnelling, diffusion or count of equivalent paths. Where two fragments meet, a constant is per site, and is to be multiplied by both coverages. The adsorbate's atoms vibrate harmonically on a rigid slab, with imaginary modes and those under 50 cm⁻¹ raised to that, which understates the entropy of what is loosely bound.", "°C": [200, 300, 400], "forward": {"rev-vdW-DF2_zero_point_change_to_the_top_eV": -0.18, "rev-vdW-DF2_prefactor_over_the_top_at_300_°C_per_s": "1.4e+12", "log10_rate_constant_per_s": {"rev-vdW-DF2": [-0.2, 2.0, 3.6], "r²SCAN+rVV10": [-0.7, 1.6, 3.2], "optB88-vdW": [-0.9, 1.4, 3.1], "RPBE": [-3.6, -0.8, 1.2], "range": [3.4, 2.8, 2.4], "range_without_RPBE": [0.7, 0.6, 0.5]}}, "backward": {"rev-vdW-DF2_zero_point_change_to_the_top_eV": -0.12, "rev-vdW-DF2_prefactor_over_the_top_at_300_°C_per_s": "7.2e+12", "log10_rate_constant_per_s": {"rev-vdW-DF2": [0.8, 2.9, 4.4], "r²SCAN+rVV10": [-1.5, 1.1, 2.8], "optB88-vdW": [1.0, 3.1, 4.5], "RPBE": [3.1, 4.8, 6.0], "range": [4.6, 3.7, 3.2], "range_without_RPBE": [2.5, 2.0, 1.7]}}}, "in_rev-vdW-DF2": {"apart": {"Rh(CH2CHCH2)*": "Rh to 3 Rh", "O*": "O to 3 Rh", "Rh(CH2CHCH)*": "Rh to 3 Rh; C to 1 Rh (×3)", "OH*": "O to 3 Rh"}, "along_the_path": {"before": {"eV_against_the_top_on_the_structures_mesh": -1.2, "parting_C7–H8_Å": 1.1, "forming_H8–O10_Å": 2.54, "bonded": "Rh to 3 Rh; C to 1 Rh; O to 3 Rh"}, "top": {"eV_against_the_top_on_the_structures_mesh": 0.0, "parting_C7–H8_Å": 1.38, "forming_H8–O10_Å": 1.26, "bonded": "Rh to 3 Rh; C to 1 Rh; O to 2 Rh"}, "after": {"eV_against_the_top_on_the_structures_mesh": -0.83, "parting_C7–H8_Å": 2.44, "forming_H8–O10_Å": 0.98, "bonded": "Rh to 3 Rh; C to 1 Rh; O to 2 Rh"}}, "at_the_top": {"bonds_to_the_slab_Å": {"Rh1–Rh(s)": [2.46, 2.56, 2.56], "C7–Rh(s)": [2.04], "O10–Rh(s)": [2.02, 2.04]}, "own_bonds_Å": {"Rh1–C2": 2.12, "Rh1–C5": 2.14, "C2–C5": 1.42, "C5–C7": 1.45, "C7–H8": 1.38}, "bader_charge_e": -0.57, "bader_charges_e": {"Rh1": 0.17, "C2": -0.13, "C5": -0.07, "C7": -0.27, "O10": -0.83}, "work_function_eV": {"clean": 5.43, "with_it": 4.84}, "d_band_centre_of_the_bonded_atoms_when_clean_eV": -1.77, "largest_move_of_a_slab_atom_Å": 0.15, "wavenumbers_cm-1": "1500i 65 92 115 141 164 196 297 306 386 433 463 488 589 680 744 881 900 920 1048 1079 1166 1192 1238 1358 1437 2965 3005 3008 3090", "structure_Å": "Rh1 0.00 0.00 1.95; C2 -0.92 0.22 3.85; H3 -0.69 1.22 4.24; H4 -0.67 -0.62 4.51; C5 -1.93 0.06 2.87; H6 -2.40 -0.93 2.74; C7 -2.53 1.18 2.16; H8 -3.83 0.77 1.96; H9 -2.36 2.15 2.64; O10 -4.88 0.19 1.58; Rh(s) 1.39 -0.95 0.03; Rh(s) 0.01 1.50 0.00; Rh(s) -1.35 -0.96 0.00; Rh(s) -2.64 1.43 0.13; Rh(s) -4.08 -0.92 0.07; Rh(s) -5.42 1.42 0.06"}}, "run_times": ["a search for a fragment's poses with the learned potential PET-MAD (73 atoms): 285 s on 16 vCPUs (AMD EPYC).", "a search for a step's saddles with the learned potential PET-MAD (74 atoms): 2,197 s on 16 vCPUs (AMD EPYC).", "rev-vdW-DF2 search for a saddle and its ends in our DFT code, with the learned potential PET-MAD choosing the steps, 2 runs (74 atoms): 464 to 650 s each on 16 vCPUs (AMD EPYC).", "rev-vdW-DF2 relaxation of a slab in our DFT code (64 atoms): 27 s on 16 vCPUs (AMD EPYC).", "rev-vdW-DF2 single point on a slab in our DFT code, with a search for lower electronic states, 3 runs (64 to 74 atoms): 18 to 284 s each on 16 vCPUs (AMD EPYC).", "r²SCAN+rVV10 single point on a slab in our DFT code, with a search for lower electronic states, 2 runs (64 to 74 atoms): 101 to 164 s each on 16 vCPUs (AMD EPYC).", "optB88-vdW single point on a slab in our DFT code, with a search for lower electronic states, 2 runs (64 to 74 atoms): 39 to 40 s each on 16 vCPUs (AMD EPYC).", "RPBE single point on a slab in our DFT code, with a search for lower electronic states, 2 runs (64 to 74 atoms): 29 to 41 s each on 16 vCPUs (AMD EPYC).", "searches for saddles and their ends with a learned potential, and not DFT (74 atoms): 16 s on one shared H100.", "rev-vdW-DF2 force constants of an adsorbate by finite differences in our DFT code, 2 runs (74 atoms): 381 to 439 s each on 16 vCPUs (AMD EPYC)."]}